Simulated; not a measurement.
{"formula": "Gd2Re2Si2B", "space_group": "C2/m", "property": "Mössbauer parameters", "of": {"nucleus": "155Gd"}, "method": {"name": "r²SCAN", "program": "dft", "known_error": "In our tests its isomer shifts missed 17 measured ones by 0.02 mm/s on average, of a range of 0.7."}, "notes": ["The parameters are for atoms at rest. Velocities are for the γ ray of 86.5 keV. The coupling is eQVzz, for the ground level's tabulated quadrupole moment Q of +1270 mb (Stone, IAEA, INDC(NDS)-0833, 2021).", "The isomer shift is against a source in SmPd₃, from the density at the nucleus by a straight line that is fitted to the measured shifts of 17 sites. Thirteen of those sites are in closely related silicides, and none is in an oxide. In our tests on three metals, Vzz was 0.4 to 1.6 times the measured one.", "Spin–orbit coupling is left out, which can move the gradients at and beside Gd and Re. In our tests it moved some heavy elements' by next to nothing, and Bi's in Bi₂Se₃ by over half.", "The gradients are those of the magnetic state, whose order, uneven filling of the orbitals or slight distortion can give a site a gradient or an asymmetry that the structure's symmetry forbids.", "The remaining notes are on the crystal's structure and ground state.", "r²SCAN can choose the wrong magnetic order in a metal."], "caution": "The crystal's structure or ground state is in some doubt; see the notes after the results.", "values": {"sites": {"Gd": {"isomer_shift_mm_per_s": 0.46, "quadrupole_coupling_mm_per_s": -1.06, "Vzz_1e21_V_per_m2": -2.41, "asymmetry": 0.71, "Vzz_axis": "at 53° to its shortest bond (to B)"}}}, "structure": {"cell": {"a": 10.847, "b": 4.056, "c": 6.993, "beta": 126.25}, "sites": [["Gd", "4i", 0.4227, 0, 0.6934], ["Re", "4i", 0.216, 0, 0.088], ["Si", "4i", 0.1386, 0, 0.6777], ["B", "2a", 0, 0, 0]], "relaxed_in": "r²SCAN", "starting_structure": "a calculated one, made by putting other elements into a structure from the Materials Project or the Crystallography Open Database and relaxing it with the learned potential PET-OMat"}, "ground_state": {"method": "r²SCAN", "program": "dft", "energy_above_hull_meV_per_atom": 9, "magnetic_order": "ferromagnetic", "kind_of_order_is_decided_in_this_method": false}, "notes_on_the_results": {"notes": ["No hyperfine field is given, since in our tests at Eu and Gd its contact part was 3 to 8 times the whole measured field.", "The remaining notes are on the crystal's structure and ground state.", "The magnetic order is undecided, since the lowest states are too close to rank with confidence."]}, "run_times": {"this_property": ["r²SCAN single point with electric field gradients, 2 runs (7 atoms, spin-polarised): 42 s (1,728 k-points) and 2.8 min (3,200 k-points) on 16 vCPUs."]}}